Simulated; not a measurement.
{"formula": "Pt8Zn2Al", "space_group": "C2/m", "property": "Bader charges", "method": {"name": "r²SCAN, with Bader's analysis of the density", "program": "our DFT code", "known_error": "In our tests on over 100 crystals, our DFT code's and VASP's mean charges of an element differed by 0.01 e in the median, and by about 0.3 e at most, in perchlorates, where our DFT code's match a calculation with all the electrons."}, "notes": ["Sites are numbered by element in the order of the structure's list, and are given only where an element's atoms differ by 0.05 e or more.", "A Bader charge is not an oxidation state: in a salt it's usually smaller, and in an alloy it also counts how the atoms share the space.", "Our own script averages the atoms' charges, and gives any maximum of the density on a bond between two like atoms of a non-metal or metalloid to those atoms.", "Electrons between the atoms, as in an electride, count as an atom's unless the density has a maximum there.", "The values leave out spin–orbit coupling."], "values": {"mean_charges_e": {"Pt": -0.45, "Zn": 0.72, "Al": 2.18}, "charges_of_unlike_sites_e": {"Pt1": -0.45, "Pt2": -0.47, "Pt3": -0.5, "Pt4": -0.39}, "mean_basin_volumes_Å3": {"Pt": 17.2, "Zn": 10.0, "Al": 5.1}}, "structure": {"cell": {"a": 13.824, "b": 3.986, "c": 6.169, "beta": 106.58}, "sites": [["Pt", "4i", 0.0956, 0, 0.4513], ["Pt", "4i", 0.178, 0, 0.9227], ["Pt", "4i", 0.36, 0, 0.8069], ["Pt", "4i", 0.4537, 0, 0.2739], ["Zn", "4i", 0.275, 0, 0.3568], ["Al", "2a", 0, 0, 0]], "relaxed_in": "r²SCAN", "starting_structure": "a calculated one from the Alexandria database"}, "ground_state": {"method": "r²SCAN", "program": "our DFT code", "energy_above_hull_meV_per_atom": 68, "magnetic_order": "none"}, "run_times": {"this_property": ["Our DFT code, r²SCAN single point with Bader charges (11 atoms, 600 k-points): 25 s on 16 vCPUs (Intel Xeon)."]}}